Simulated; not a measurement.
{"formula": "C8H4N2", "space_group": "P2_1/c", "property": "Bader charges", "method": {"name": "r²SCAN+rVV10, with Bader's analysis of the density", "program": "our DFT code", "known_error": "In our tests on over 100 crystals, our DFT code's and VASP's mean charges of an element differed by 0.01 e in the median, and by about 0.3 e at most, in perchlorates, where our DFT code's match a calculation with all the electrons."}, "notes": ["Sites are numbered by element in the order of the structure's list, and are given only where an element's atoms differ by 0.05 e or more.", "A Bader charge is not an oxidation state: in a salt it's usually smaller, and in an alloy it also counts how the atoms share the space.", "Our own script averages the atoms' charges, and gives any maximum of the density on a bond between two like atoms of a non-metal or metalloid to those atoms.", "The remaining notes are on the crystal's structure and ground state.", "In a crystal of molecules, the gap in r²SCAN+rVV10 was typically 35 to 45% narrower than by G₀W₀ in our tests."], "structure": {"cell": {"a": 3.744, "b": 7.087, "c": 11.609, "beta": 100.05}, "sites": [["C", "4e", -0.0115, 0.0382, 0.1176], ["C", "4e", 0.1394, 0.1329, 0.9298], ["C", "4e", 0.1276, 0.1705, 0.0475], ["C", "4e", 0.2667, 0.1559, 0.5982], ["H", "4e", -0.02, 0.0695, 0.2082], ["H", "4e", 0.2535, 0.2363, 0.878], ["N", "4e", 0.3838, 0.0165, 0.6409]], "relaxed_in": "r²SCAN+rVV10", "starting_structure": "a measured one from the Crystallography Open Database"}, "values": {"mean_charges_e": {"C": 0.26, "H": 0.12, "N": -1.28}, "charges_of_unlike_sites_e": {"C1": 0.01, "C2": 0.01, "C3": 0.08, "C4": 0.94}, "mean_basin_volumes_Å3": {"C": 10.4, "H": 5.9, "N": 22.3}}, "ground_state": {"method": "r²SCAN+rVV10", "program": "our DFT code", "energy_above_hull_meV_per_atom": 314, "magnetic_order": "none"}, "notes_on_the_results": {"notes": ["The remaining notes are on the crystal's structure and ground state.", "Its volume ends 8% smaller than in the measured structure from which it began. The calculation leaves out thermal and zero-point expansion."]}, "run_times": {"this_property": ["Our DFT code, r²SCAN+rVV10 single point with Bader charges (28 atoms, 150 k-points): 14 s on 16 vCPUs (AMD EPYC)."]}}